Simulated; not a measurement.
{"material": "amorphous In₃₉Ga₃₅Zn₂₆ oxide", "nominal_atomic_percent": {"Ga": 14.77, "In": 16.46, "O": 57.81, "Zn": 10.97}, "how_its_cells_were_made": "The learned potential PET-MAD-S 1.6 cooled 6 melts of about 100 atoms (starting temperature 3200 to 3500 K) at 71 to 77 K/ps, with its pressure corrected to DFT's, to 45% of their starting temperature, and then to 300 K in a few ps. VASP, in r²SCAN+rVV10 without spin, then relaxed each glass's atoms and volume at 0 K. Springs kept the hot anions from pairing. So fast a quench leaves more disorder than a real glass has, and the composition may really crystallise or unmix.", "cell": "Number 2 of 5. One cell's values scatter about the glass's.", "atoms_in_the_cell": {"Ga": 15, "In": 17, "O": 59, "Zn": 11}, "structure": {"method": "A learned potential's quench, last relaxed in r²SCAN+rVV10 by our DFT code.", "cubic_cell_side_angstrom": 10.815, "positions_angstrom": {"Ga": [[10.3, 2.28, 3.92], [3.99, 9.5, 0.37], [5.11, 4.31, 8.93], [8.72, 10.51, 5.67], [9.27, 4.21, 1.9], [0.1, 0.01, 0.37], [5.92, 0.42, 10.24], [5.97, 9.84, 7.47], [6.33, 9.09, 4.28], [2.1, 2.39, 5.09], [4.12, 4.68, 5.49], [6.45, 3.02, 0.77], [10.36, 7.09, 6.35], [8.34, 4.23, 9.61], [5.21, 1.17, 5.46]], "In": [[1.87, 4.52, 8.0], [7.14, 3.38, 4.08], [10.69, 9.35, 3.83], [3.31, 6.12, 0.28], [7.42, 2.08, 7.72], [3.53, 7.83, 3.45], [6.41, 7.58, 9.83], [0.61, 7.8, 1.4], [3.21, 2.18, 10.71], [1.38, 5.52, 4.26], [2.87, 10.08, 5.95], [2.49, 0.28, 2.8], [8.78, 6.91, 4.07], [6.42, 6.05, 2.16], [9.84, 4.17, 6.78], [1.41, 8.27, 9.07], [3.84, 7.11, 7.26]], "O": [[9.5, 5.24, 8.67], [8.19, 8.45, 9.18], [6.22, 1.49, 4.0], [9.17, 10.58, 0.87], [0.37, 3.08, 8.22], [4.58, 8.97, 4.85], [0.09, 7.14, 4.57], [8.74, 6.01, 6.05], [1.07, 1.65, 0.28], [5.58, 8.14, 7.93], [7.47, 7.18, 0.77], [4.0, 0.3, 10.17], [5.47, 2.75, 10.09], [9.62, 0.43, 4.18], [3.84, 1.67, 1.86], [6.93, 4.28, 8.35], [1.21, 1.85, 3.3], [7.03, 9.96, 2.8], [4.8, 5.28, 7.27], [0.19, 2.69, 5.57], [2.91, 3.98, 4.02], [0.2, 7.15, 10.4], [4.51, 6.73, 1.95], [10.47, 4.03, 0.57], [1.91, 9.49, 4.21], [6.78, 7.37, 3.9], [0.32, 10.13, 9.5], [9.28, 0.45, 7.25], [8.76, 2.54, 2.82], [2.92, 3.51, 6.4], [3.26, 6.4, 5.22], [3.5, 1.11, 4.63], [5.53, 2.42, 6.79], [0.68, 5.48, 6.46], [8.2, 3.12, 5.99], [1.97, 1.01, 6.72], [4.55, 0.06, 6.92], [10.79, 4.21, 3.23], [5.87, 4.76, 4.93], [10.52, 8.08, 7.81], [2.8, 4.12, 0.9], [9.26, 8.8, 5.33], [9.62, 8.13, 2.46], [5.81, 3.91, 2.27], [4.02, 9.75, 2.2], [0.95, 9.91, 1.78], [3.36, 3.31, 8.94], [7.79, 4.27, 0.54], [8.17, 5.16, 3.08], [6.77, 0.25, 8.62], [2.77, 8.22, 10.8], [2.55, 6.26, 8.9], [1.94, 6.72, 2.51], [8.71, 2.43, 9.35], [5.79, 9.38, 10.75], [6.66, 1.19, 0.98], [5.18, 5.8, 10.1], [6.89, 10.18, 5.81], [2.56, 8.67, 7.39]], "Zn": [[8.12, 8.91, 1.3], [9.43, 9.75, 8.58], [1.14, 3.43, 1.73], [5.45, 0.47, 2.44], [10.56, 2.68, 10.0], [3.65, 1.91, 7.55], [8.27, 0.66, 2.33], [3.93, 3.54, 2.5], [9.46, 7.04, 9.28], [0.19, 1.37, 7.24], [6.9, 5.18, 6.56]]}}, "density": {"method": "The volume that VASP's r²SCAN+rVV10 gave after the learned potential's quench.", "known_error": "It was 4% from the measured density (root mean square) in 45 oxide glasses and dense films.", "g_per_cm3": 6.12}, "thermal_conductivity": {"method": "Calculated by the harmonic theory of Allen and Feldman, in r²SCAN+rVV10 without spin, by our plane-wave PAW DFT code. That relaxed the cell's atoms again at its volume, to 0.003 eV/Å, and found its force constants by perturbation theory, at 500 eV and Γ. They were interpolated to 4×4×4 wavevectors, with the long-ranged forces of the Born charges. A mode's diffusivity sums its couplings to the others by the heat flux, and we gave that sum's delta function a Gaussian's standard deviation of 0.98 meV, which is four spacings of the lower half of the modes. The modes have Bose–Einstein statistics, and the structure is frozen at every temperature. Anharmonicity, the long free paths of sound waves, any electrons' heat and a film's interfaces are left out.", "known_error": "It usually reads low, and it failed its check on films. For about 55 bulk oxide glasses at room temperature, it gave a median 0.8 of the measured value, and 0.65 to 1.1 for eight in ten. About a quarter of those were measured as diffusivities, which we multiplied by our own heat capacities. For 19 oxide and nitride films the median was 0.8 too, but that range was 0.5 to 1.6, and it predicted the changes between one laboratory's films no better than assuming none. In–Zn and In–Ga–Zn oxides read 0.45 to 0.75, and no oxide of Hf or Zr could be checked. Other temperatures are nearly unchecked, and the cold values can be much lower still, as Si₃N₄'s was at 100 K.", "at_300_k_w_per_m_k": 0.777, "along_x_y_and_z_at_300_k_w_per_m_k": [0.845, 0.741, 0.746], "by_temperature_w_per_m_k": {"100 K": 0.44, "150 K": 0.577, "200 K": 0.669, "250 K": 0.733, "300 K": 0.777, "400 K": 0.831, "500 K": 0.86, "600 K": 0.877}}, "dielectric_response": {"method": "Perturbation theory in r²SCAN+rVV10 by our DFT code, on a shifted 2×2×2 mesh, with the ions' part from the harmonic modes at Γ. One soft mode can dominate that part in a cell.", "known_error": "These weren't themselves checked against measurements. In 356 oxide cells both constants were a median 2% above those of a method in VASP, whose static constant erred by about 25% against measured oxides. That one was 1.6 to 1.8 times too high for five of nine films with much La or Zr, and only 0.4 to 0.6 of the four highest measured constants, those of Nb₂O₅, SrTa₂O₆, LaLuO₃ and a bismuth borate.", "electronic_dielectric_constant": 4.18, "static_dielectric_constant": 14.9, "mean_born_charges_e": {"Ga": 2.91, "In": 3.25, "O": -2.08, "Zn": 2.18}}, "notes_on_the_results": {"remarks": ["One melt gave no relaxation. The relaxation stalled."]}, "run_times": ["r²SCAN+rVV10 relaxation, perturbation theory with a field and Allen–Feldman sums in our DFT code (102 atoms): 621 s on 16 vCPUs (AMD EPYC)."]}